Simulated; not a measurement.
{"formula": "AlWReO8", "space_group": "P3m1", "property": "band gap", "method": {"name": "HSE06, without phonons or spin–orbit coupling, but for the values that name the coupling", "program": "dft"}, "notes": ["HSE06's band edges were sought on its k-mesh, at points where the ground state's bands lie at or near their edges, and where its own levels pointed to a narrower gap. So a place that symmetry doesn't fix is usually taken from those bands, and is only rough.", "The change that spin–orbit coupling makes to the gap is from HSE06 made self-consistent with it.", "Coordinates of k are in the reciprocal axes of the conventional cell."], "structure": {"cell": {"a": 5.525, "c": 5.925}, "sites": [["Al", "1a", 0, 0, 0], ["W", "1b", "1/3", "2/3", 0.2673], ["Re", "1c", "2/3", "1/3", 0.7037], ["O", "1b", "1/3", "2/3", 0.5611], ["O", "1c", "2/3", "1/3", 0.4166], ["O", "3d", 0.1589, 0.8411, 0.1646], ["O", "3d", 0.8381, 0.1619, 0.7988]], "relaxed_in": "r²SCAN+rVV10", "starting_structure": "a calculated one, made by putting other elements into a structure from the Materials Project or the Crystallography Open Database and relaxing it with the learned potential PET-OMat"}, "values": {"band_gap_eV": 4.56, "gap_type": "indirect", "valence_top_at": "near k = (0, 0.17, 0.08)", "conduction_bottom_at": "L", "least_direct_gap_eV": 4.62, "least_direct_gap_at": "Γ", "band_gap_with_spin_orbit_eV": 4.52, "least_direct_gap_with_spin_orbit_eV": 4.57}, "ground_state": {"method": "r²SCAN+rVV10", "program": "dft", "energy_above_hull_meV_per_atom": 24, "band_gap_eV": 3.5, "band_gap_with_spin_orbit_eV": 3.45, "magnetic_order": "none"}, "notes_on_the_results": {"on_the_method": {"known_error": "In our tests on 35 oxides of early transition metals to which it gave over 4 eV, HSE06's gap was always wider than the measured one, mostly an edge of absorption, by 1.0 eV on average."}}, "run_times": {"this_property": ["HSE06 single point with band energies, 2 runs (11 atoms): 10 s (48 k-points, bands at 1 k-point) and 24 s (3×3×3 k-mesh, bands at 3 k-points) on 16 vCPUs (Intel Xeon).", "HSE06+SOC single point with band energies (11 atoms, 3×3×3 k-mesh, bands at 3 k-points): 2.0 min on 16 vCPUs (Intel Xeon).", "Together these used 41 vCPU-minutes."]}}